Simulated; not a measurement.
{"formula": "RhPt6Au", "space_group": "C2/m", "property": "band gap", "method": {"name": "HSE06, without phonons or spin–orbit coupling", "program": "dft", "known_error": "In our tests HSE06 closed several narrow gaps, of up to 0.3 eV, and an optical one of 0.75 eV. A zero can also be false where the real crystal has a lower symmetry."}, "notes": ["The remaining notes are on the crystal's structure and ground state.", "The magnetic orders were compared without spin–orbit coupling, which is strong on Rh, and can change which is lowest.", "r²SCAN can give a metal moments that are too large, or that the real one lacks, and can choose the wrong order."], "structure": {"cell": {"a": 8.846, "b": 3.925, "c": 7.952, "beta": 116.63}, "sites": [["Rh", "2a", 0, 0, 0], ["Pt", "4i", 0.2475, 0, 0.3708], ["Pt", "4i", 0.25, 0, 0.8779], ["Pt", "4i", 0.4991, 0, 0.7575], ["Au", "2c", 0, 0, 0.5]], "relaxed_in": "r²SCAN", "starting_structure": "a calculated one from the Alexandria database"}, "values": {"band_gap_eV": 0.0}, "ground_state": {"method": "r²SCAN", "program": "dft", "energy_above_hull_meV_per_atom": 38, "band_gap_eV": 0.0, "band_gap_with_spin_orbit_eV": 0.0, "magnetic_order": "ferromagnetic"}, "notes_on_the_results": {"notes": ["Neither spin has a gap at the Fermi level in HSE06."]}, "run_times": {"this_property": ["HSE06 single point with band energies (8 atoms, 144 k-points, bands at 13 k-points, spin-polarised): 2.0 min on 16 vCPUs (Intel Xeon).", "HSE06 single point (8 atoms, 144 k-points, spin-polarised): 30 s on 16 vCPUs (AMD EPYC).", "Together these used 40 vCPU-minutes."]}}